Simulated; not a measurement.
{"formula": "CoRh2S4", "space_group": "Fd-3m", "property": "refractive index and optical absorption", "method": {"name": "r²SCAN by independent particles, moved to HSE06's gap, without excitons, local fields, phonons or spin–orbit coupling", "program": "dft", "known_error": "We have no test on magnets, and in our tests on 54 other crystals with direct gaps over 1.2 eV, it missed the refractive index measured below the gap by 3% on average."}, "notes": ["HSE06 can open a false gap in a magnetic chalcogenide, pnictide or intermetallic compound of V, Cr, Fe, Co or Ni that is really a metal, or make a real gap far too wide: in one of our tests three times the measured one.", "The onsets share the error of HSE06's gap. In our tests on 44 magnetic insulators of 3d metals, HSE06 missed the measured gap, mostly an edge of absorption, by 0.7 eV on average, and was usually too wide.", "Coordinates of k are in the reciprocal axes of the conventional cell.", "The remaining notes are on the crystal's structure and ground state.", "r²SCAN's large moments can open a gap in a chalcogenide or pnictide of Fe, Co or Ni that is really a metal, as FeSe is, though a real gap may also be over twice as wide.", "r²SCAN can choose the wrong magnetic order, or give one to a crystal that really has none."], "caution": "Some of these results are doubtful; see the notes after them.", "structure": {"origin_choice": 2, "cell": {"a": 9.821}, "sites": [["Co", "8a", 0.125, 0.125, 0.125], ["Rh", "16d", 0.5, 0.5, 0.5], ["S", "32e", 0.2589, 0.2589, 0.2589]], "relaxed_in": "r²SCAN", "starting_structure": "a calculated one from the Materials Project"}, "values": {"refractive_index_at_long_wavelengths": 3.95, "electronic_permittivity": 15.6, "refractive_index_at_589_nm": 3.11, "abbe_number": null, "onset_of_direct_absorption_at_1_per_μm_eV": 1.57, "onset_above_band_gap_eV": 0.13, "onset_of_direct_absorption_at_10_per_μm_eV": 1.66, "direct_absorption_at_589_nm_per_μm": 81, "efficiency_of_an_ideal_solar_cell_0.5_μm_thick_by_direct_absorption_percent": 27.9}, "ground_state": {"method": "r²SCAN", "program": "dft", "energy_above_hull_meV_per_atom": 0, "magnetic_order": "antiferromagnetic"}, "notes_on_the_results": {"notes": ["Every transition is moved up by 1.00 eV, which makes the least direct gap 1.57 eV, as in HSE06. The band gap in HSE06 is 1.44 eV, and without phonons nothing is absorbed between the two.", "The transition across r²SCAN's least direct gap, at a point near k = (1, 0.33, 0), is weak: its Kane energy 2|p|²/m is 0.12 eV, as a mean over polarisations. The first transition at that point whose mean Kane energy is 1 eV or more lies 1.74 eV higher. But absorption is strong just above that gap, so the transition across the least direct gap doesn't describe the edge.", "Up to 9 eV, the mean ε₂, smoothed, has peaks of 31 at 2.0 eV, 14 at 4.0 eV and 5.8 at 7.2 eV.", "Light of 589 nm lies above the direct gap, so the index there is the real part of a complex one, which we haven't tested and which can change fast with the wavelength. The index doesn't rise from 656 nm to 486, where it is 5.49 and 2.74, so it has no Abbe number.", "Sunlight (AM1.5G) offers 31.3 mA/cm² above the band gap of 1.44 eV, of which a film 500 nm thick on a mirror, with no reflection at its front, absorbs 26.7. With only the radiative loss of a perfect absorber with that gap, a film's efficiency would be 27.9%. That is as uncertain as the absorption near the edge.", "The shift exceeds the gap that it corrects, so the strength of the absorption near the edge is uncertain. Where that absorption is strong, the index is uncertain too, even at long wavelengths. In a magnet one shift for all transitions is crude, and those within an ion's own shell, which colour many such crystals, are missing."]}, "run_times": {"this_property": ["HSE06 single point with band energies (14 atoms, 3×3×3 k-mesh, bands at 4 k-points, spin-polarised): 82 s on 16 vCPUs (AMD EPYC).", "r²SCAN single point with independent-particle optics, 2 runs (14 atoms, 6×6×6 k-mesh, spin-polarised): 96 s (1 k-point for the optics, 50 empty bands) and 13 min (79 empty bands) on 4 vCPUs (Intel Xeon).", "Together these used 80 vCPU-minutes."]}}